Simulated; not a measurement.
{"formula": "SrMg3(CO3)4", "space_group": "R32", "property": "relaxed structure and formation energy", "method": {"name": "r²SCAN", "program": "dft", "known_error": "On oxides and halides in our tests, it missed measured formation enthalpies by 0.07 eV per atom and volumes by 1% on average. Its competing phases and elements may have used any of our builds. Put on one zero, their energies agreed within 0.13 meV per atom in nine of ten, but about one magnetic run in fifty ended in another state."}, "notes": ["A learned potential took the relaxation's first steps, and DFT finished it. No distortion of lower symmetry was looked for, except any that an order of spins or orbitals brings, so the crystal may be unstable against one.", "The hull is built from a list of measured and predicted phases of these elements, in the same method. Most of those were relaxed by a learned potential and then loosely by DFT, which in a few left the potential's cell as it was.", "A label such as C1 counts that element's sites, in the structure's order.", "Our list of phases has no other structure of this formula, so none was compared.", "The gap in r²SCAN is typically 20 to 30% too narrow, by our tests."], "values": {"formation_energy_eV_per_atom": -2.261, "energy_above_hull_meV_per_atom": 13, "cohesive_energy_eV_per_atom": 5.83, "band_gap_eV": 5.62, "gap_is_direct": false, "least_direct_gap_eV": 5.65, "density_g_per_cm3": 3.18, "volume_Å3_per_atom": 10.46, "magnetic_order": "none", "dimensions_of_bonding": 3, "is_polar": false, "nearest_neighbours_Å": {"C–O": 1.27, "Mg–O": 2.02, "Sr–O": 2.49}, "neighbours": {"Sr": "6 O at 2.49 Å [SrO₆ trigonal prism; 6 more O at 3.17 Å]", "Mg": "6 O (2 at 2.02 and 4 at 2.12 Å) [MgO₆ octahedron, angles 78 to 96°]", "C1 and C2": "3 O at 1.27 to 1.30 Å", "O1 and O2": "1 C at 1.29 to 1.30 Å and 2 Mg at 2.12 Å", "O3": "1 C at 1.27 Å, 1 Mg at 2.02 Å and 1 Sr at 2.49 Å"}, "shortest_distances_of_other_pairs_Å": {"Mg–Mg": 3.3, "Sr–Mg": 3.84}, "lowest_mixture_of_other_formulas": [{"formula": "MgCO3", "space_group": "R-3c", "share_of_atoms": 0.75, "formation_energy_eV_per_atom": -2.211, "structure_is_from": "the Materials Project"}, {"formula": "SrCO3", "space_group": "Pnma", "share_of_atoms": 0.25, "formation_energy_eV_per_atom": -2.464, "structure_is_from": "the Materials Project"}], "energy_above_that_mixture_meV_per_atom": 13}, "structure": {"cell": {"a": 9.576, "c": 7.902}, "sites": [["Sr", "3a", 0, 0, 0], ["Mg", "9d", 0.5466, 0, 0], ["C", "3b", 0, 0, 0.5], ["C", "9e", 0.4517, 0, 0.5], ["O", "9e", 0.5874, 0, 0.5], ["O", "9e", 0.8654, 0, 0.5], ["O", "18f", 0.0124, 0.2131, 0.1899]], "relaxed_in": "r²SCAN", "before_relaxation": {"source": "a calculated one from the Alexandria database", "space_group": "R32", "cell": {"a": 9.68, "c": 8.037}, "sites": [["Sr", "3a", 0, 0, 0], ["Mg", "9d", 0.5452, 0, 0], ["C", "3b", 0, 0, 0.5], ["C", "9e", 0.4531, 0, 0.5], ["O", "9e", 0.5887, 0, 0.5], ["O", "9e", 0.8656, 0, 0.5], ["O", "18f", 0.0109, 0.2117, 0.1897]]}}, "notes_on_the_results": {"notes": ["Through its 6 O, Sr shares corners with 6 Mg and 6 C. Through its 6 O, Mg shares edges with 2 Mg, and corners with 2 Sr and 6 C. Through its 3 O, C1 shares corners with 6 Mg. Through its 3 O, C2 shares corners with 2 Sr and 4 Mg.", "The formation energy is relative to fcc Sr (ferromagnetic in r²SCAN, unlike the real metal; the moments lower that metal by about 8 meV per Sr atom), hcp Mg, graphite and O₂ molecules.", "No moments survive from a start with parallel spins.", "The band gap is indirect, from Γ to a point near k = (0, 0, 0.73). The least direct gap lies at a point near k = (0, 0, 0.73). Here k is in the reciprocal axes of the conventional cell."]}, "run_times": {"relaxation_and_ground_state": ["The learned potential PET-MAD, first guess at the structure, which DFT may not use (20 atoms): 14 s on 4 vCPUs (AMD EPYC).", "r²SCAN single point, 2 runs (20 atoms): 18 s (176 k-points) and 22 s (54 k-points, spin-polarised) on 4 vCPUs (AMD EPYC).", "r²SCAN relaxation (20 atoms, 54 k-points, 5 steps): 14 s on 4 vCPUs (AMD EPYC).", "r²SCAN single point with band energies (20 atoms, 54 k-points, bands at 57 k-points): 13 s on 16 vCPUs (AMD EPYC).", "r²SCAN single point with band energies, 2 runs (20 atoms, 54 k-points): 14 s (bands at 7 k-points) and 16 s (bands at 11 k-points) on 4 vCPUs (AMD EPYC).", "Together these used 10 vCPU-minutes."]}}